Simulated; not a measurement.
{"step": "Ti(CH3CH(CH3)O)3(NH2)* → Ti(CH3CH(CH3)O)3(NH)* + H*", "face": "TiN(100)", "about": "Part of a network of reactions for the thermal atomic layer deposition of TiN on itself. The slab was cut from the crystal at rev-vdW-DF2's lattice (a = 4.230 Å), and is 6.4 Å thick, with its lowest 50% of atoms held and N and Ti outermost. In rev-vdW-DF2 it had the lowest surface energy of 6 endings with the film's own formula, of 6 low-index faces that aren't polar, each in its smallest cell. In rev-vdW-DF2's tests of this slab with Cl, CO and an adatom, a finer k-mesh than the energies' moved an energy of adsorption by up to 0.03 eV (1.4%), a wider cell (where the site was the same) by 0.010 eV (0.5%), and more held layers by 0.12 eV (6.2%), where the percentages are of those energies' mean size. Its low work function can bring the program's warning of density in the vacuum, but 7.5 Å more vacuum moved the energies of NH₃, NH₂ and Br by under 0.001 eV (0.1% of their binding). Vibrations are taken on a rigid slab, so by the reduced mass the stretch of a bond to one of its N, other than H's, can be a quarter or more too low.", "method": "Plane-wave PAW DFT in our DFT code. rev-vdW-DF2 made the structures and vibrations, from starts that learned potentials proposed, and r²SCAN+rVV10, optB88-vdW and RPBE are single points on those structures. optB88-vdW is close kin to rev-vdW-DF2, so their agreement shows little, and RPBE has no dispersion, so it binds large fragments too weakly. A star marks what is adsorbed. Each fragment is alone in its cell on a clean face, where a film that grows is crowded and rough. Energies are electronic, with no zero-point energy unless they say so. The slab is Ti60N60, with its lowest 60 atoms held, in a cell of 1.34 nm² by 25 Å, with a dipole correction. Its k-mesh is 2×2 shifted for structures and 2×2 shifted for energies, which are extrapolated from a Gaussian smearing of 0.2 eV. Each energy had a search for lower electronic states. rev-vdW-DF2's also tested for a magnet, and the other methods have spin only where it found one. Wavenumbers are with the slab held still, so by the reduced mass the stretch of a bond to one of its atoms is too low, by up to about half where that atom is much the lighter. Reactants and products are each at their lowest found, and apart, from runs that aren't among those timed here. Atoms count as bonded within 1.22 times the sum of their covalent radii plus 0.1 Å, and hollows of different stacking aren't told apart.", "search": "The learned potential PET-MAD began 18 scans and 40 guesses with the bonds half made, and refined the lowest, which it also tried at 24 other places. Another learned potential climbed from 32 copies of the lowest tops. DFT tried 3 of the lowest paths, and a lower one may exist. Moves between sites and conformers are taken to be faster than the step. One calculator jumped between all these structures, which is the likely cause of any warning on its trajectory's energy.", "known_errors": ["Against 15 barriers of small molecules on Ru, Rh, Ir and NiAl, derived from measurements (three are those of functionals that match molecular beams, one of them RPBE), the mean absolute error was 0.41 eV (46% of the mean size) in rev-vdW-DF2, 0.50 (55%) in r²SCAN+rVV10, 0.35 (39%) in optB88-vdW and 0.16 (18%) in RPBE. On average rev-vdW-DF2 put the 7 from the gas 0.56 eV (77%) too low, the 5 splittings on the surface 0.29 eV (31%) too low and the 3 recombinations 0.28 eV (22%) too high. In rev-vdW-DF2, 29 differences between them of over 0.2 eV (0.87 on average) were 58% off, and 86% had the right sign. So rev-vdW-DF2 missed our pass mark (0.2 eV and 25%, with differences under 50% off and 85% right in sign). RPBE met it. Trends between faces are barely tested. No measured case had a halogen, a precursor or a large ligand, or was on Mo or a silicide.", "In all 26 whole reactions that were checked against tabulated enthalpies (of metal halides, carbonyls and RuO₄), all four methods put the way from the gaseous precursor to the film too far uphill, by a mean 1.6 to 1.9 eV a molecule (47% to 57% of the mean size). Their spread doesn't show this error, and how it's shared among the steps is unknown.", "A random 162 steps were searched again on PET-MAD alone, about three times as hard and from another seed. In rev-vdW-DF2 its top was over 0.1 eV lower (about 14% of a typical barrier) in 24, and that much higher in 11. Only 10 of the lower ones were converged saddles that lead to the products, and those were at most 0.5 eV lower.", "As a test of the program alone, VASP made r²SCAN+rVV10 single points on the same structures for 1099 steps of smaller fragments without spin. Its barriers differed from our DFT code's by a mean 0.004 eV (0.6% of their mean size), and by at most 0.03."], "outcome": "The top is a saddle that was converged on DFT's forces, with a negative curvature along its mode. DFT relaxations from its two sides gave the structures before and after it. Those could stop at 0.05 eV/Å, so either may be a shelf and no true minimum.", "top_above_the_reactants_eV": {"rev-vdW-DF2": 1.41, "r²SCAN+rVV10": 1.44, "optB88-vdW": 1.49, "RPBE": 1.44, "range": "0.08 eV, 6% of their mean size (0.08 eV without RPBE)"}, "reaction_energy_eV": {"rev-vdW-DF2": 0.94, "r²SCAN+rVV10": 0.77, "optB88-vdW": 0.84, "RPBE": 0.86, "range": "0.17 eV, 20% of their mean size (0.17 eV without RPBE)", "signs": "agree"}, "rates": {"about": "By transition-state theory, at kT/h over the highest in free energy of the top and the two sides, with no tunnelling, diffusion or count of equivalent paths. Where two fragments meet, a constant is per site, and is to be multiplied by both coverages. The adsorbate's atoms vibrate harmonically on a rigid slab, with imaginary modes and those under 50 cm⁻¹ raised to that, which understates the entropy of what is loosely bound.", "°C": [200, 300, 400], "forward": {"rev-vdW-DF2_zero_point_change_to_the_top_eV": -0.17, "rev-vdW-DF2_prefactor_over_the_top_at_300_°C_per_s": "7.3e+12", "log10_rate_constant_per_s": {"rev-vdW-DF2": [-0.4, 1.9, 3.6], "r²SCAN+rVV10": [-0.8, 1.6, 3.3], "optB88-vdW": [-1.2, 1.3, 3.0], "RPBE": [-0.8, 1.7, 3.4], "range": [0.8, 0.6, 0.6], "range_without_RPBE": [0.8, 0.6, 0.6]}}, "backward": {"rev-vdW-DF2_zero_point_change_to_the_top_eV": 0.03, "rev-vdW-DF2_prefactor_over_the_top_at_300_°C_per_s": "3.2e+12", "log10_rate_constant_per_s": {"rev-vdW-DF2": [7.1, 8.0, 8.7], "r²SCAN+rVV10": [5.0, 6.3, 7.2], "optB88-vdW": [5.2, 6.5, 7.4], "RPBE": [6.0, 7.1, 7.9], "range": [2.1, 1.7, 1.5], "range_without_RPBE": [2.1, 1.7, 1.5]}}}, "in_rev-vdW-DF2": {"apart": {"Ti(CH3CH(CH3)O)3(NH2)*": "Ti to 1 N and 4 Ti; O to 1 Ti (×3); N to 1 Ti", "Ti(CH3CH(CH3)O)3(NH)*": "Ti to 1 N and 4 Ti; O to 1 Ti (×3); N to 1 Ti", "H*": "H to 1 Ti"}, "along_the_path": {"before": {"eV_against_the_top_on_the_structures_mesh": -1.39, "parting_N35–H37_Å": 1.02, "bonded": "Ti to 1 N and 4 Ti; O to 1 Ti (×3); N to 1 Ti"}, "top": {"eV_against_the_top_on_the_structures_mesh": 0.0, "parting_N35–H37_Å": 1.44, "bonded": "Ti to 1 N and 4 Ti; O to 1 Ti (×3); N to 1 Ti; H to 1 N and 1 Ti"}, "after": {"eV_against_the_top_on_the_structures_mesh": -0.25, "parting_N35–H37_Å": 2.08, "bonded": "Ti to 1 N and 4 Ti; O to 1 Ti (×3); N to 1 Ti; H to 1 N"}}, "at_the_top": {"bonds_to_the_slab_Å": {"Ti1–N(s)": [1.9], "Ti1–Ti(s)": [2.9, 2.92, 2.96, 2.96], "O12–Ti(s)": [2.07], "O23–Ti(s)": [2.07], "O34–Ti(s)": [2.1], "N35–Ti(s)": [2.09], "H37–N(s)": [1.26], "H37–Ti(s)": [2.07]}, "own_bonds_Å": {"C2–C6": 1.53, "C6–C8": 1.53, "Ti1–O12": 2.01, "C6–O12": 1.42, "C13–C17": 1.53, "C17–C19": 1.53, "Ti1–O23": 2.06, "C17–O23": 1.42, "C24–C28": 1.53, "C28–C30": 1.53, "Ti1–O34": 2.03, "C28–O34": 1.42, "Ti1–N35": 1.96}, "bader_charge_e": -0.73, "bader_charges_e": {"Ti1": 1.92, "C2": 0.02, "C6": 0.55, "C8": 0.01, "O12": -1.18, "C13": 0.02, "C17": 0.55, "C19": 0.0, "O23": -1.18, "C24": 0.01, "C28": 0.54, "C30": 0.01, "O34": -1.16, "N35": -1.34}, "work_function_eV": {"clean": 3.18, "with_it": 2.72}, "d_band_centre_of_the_bonded_atoms_when_clean_eV": 0.79, "largest_move_of_a_slab_atom_Å": 0.22, "wavenumbers_cm-1": "1371i 44 53 57 65 77 83 98 101 116 143 148 168 184 193 204 218 228 233 239 251 259 274 285 288 314 324 355 372 397 404 408 437 444 463 485 503 516 517 529 597 652 817 820 822 882 885 890 899 906 908 936 944 953 1095 1099 1104 1108 1109 1114 1141 1143 1147 1162 1293 1301 1302 1305 1306 1316 1325 1327 1330 1339 1344 1347 1402 1415 1415 1420 1429 1431 1433 1436 1440 1441 1453 1460 1463 2801 2830 2834 2892 2917 2924 2925 2930 2932 2974 2979 2987 2993 2998 2999 3006 3009 3009 3010 3019 3025 3401", "structure_Å": "Ti1 0.00 0.00 1.93; C2 0.82 3.88 3.16; H3 -0.28 3.77 3.17; H4 1.12 4.45 2.27; H5 1.12 4.46 4.04; C6 1.48 2.50 3.17; H7 2.58 2.63 3.07; C8 1.19 1.76 4.47; H9 1.55 2.32 5.34; H10 0.10 1.61 4.58; H11 1.68 0.77 4.48; O12 1.03 1.73 2.07; C13 3.83 -1.11 3.38; H14 4.28 -1.53 4.29; H15 3.80 -0.01 3.48; H16 4.47 -1.37 2.53; C17 2.42 -1.66 3.16; H18 1.82 -1.44 4.07; C19 2.42 -3.18 2.98; H20 1.43 -3.52 2.65; H21 2.67 -3.69 3.92; H22 3.19 -3.47 2.24; O23 1.79 -0.99 2.08; C24 -1.50 -1.56 4.40; H25 -1.63 -0.47 4.27; H26 -2.21 -1.89 5.18; H27 -0.48 -1.76 4.76; C28 -1.74 -2.29 3.09; H29 -2.78 -2.06 2.74; C30 -1.61 -3.80 3.29; H31 -2.36 -4.17 4.00; H32 -1.76 -4.33 2.34; H33 -0.61 -4.05 3.68; O34 -0.83 -1.85 2.10; N35 -1.81 0.75 1.99; H36 -2.42 1.28 2.62; H37 -2.53 -0.19 1.17; Ti(s) 1.23 1.90 0.02; Ti(s) 1.98 -1.09 0.02; Ti(s) -1.74 1.30 -0.02; Ti(s) -0.98 -1.92 0.00; N(s) 0.07 0.03 0.03; N(s) -2.86 -0.73 0.08"}}, "notes": ["Whatever has over nine atoms other than H is in a wider cell than the rest. Each energy is taken against its own cell's clean slab."], "run_times": ["a search for a fragment's poses with the learned potential PET-MAD (157 atoms): 1,625 s on 16 vCPUs (Intel Xeon).", "a search for a step's saddles with the learned potential PET-MAD (157 atoms): 1,197 s on 16 vCPUs (Intel Xeon).", "rev-vdW-DF2 search for a saddle and its ends in our DFT code, with the learned potential PET-MAD choosing the steps (157 atoms): 1,512 s on 16 vCPUs (Intel Xeon).", "rev-vdW-DF2 relaxation of a slab in our DFT code (120 atoms): 53 s on 16 vCPUs (AMD EPYC).", "rev-vdW-DF2 single point on a slab in our DFT code, with a search for lower electronic states, 3 runs (120 to 157 atoms): 85 to 949 s each on 16 vCPUs (AMD EPYC, Intel Xeon).", "r²SCAN+rVV10 single point on a slab in our DFT code, with a search for lower electronic states, 2 runs (120 to 157 atoms): 199 to 297 s each on 16 vCPUs (AMD EPYC, Intel Xeon).", "optB88-vdW single point on a slab in our DFT code, with a search for lower electronic states, 2 runs (120 to 157 atoms): 50 to 63 s each on 16 vCPUs (AMD EPYC).", "RPBE single point on a slab in our DFT code, with a search for lower electronic states, 2 runs (120 to 157 atoms): 45 to 73 s each on 16 vCPUs (Intel Xeon).", "searches for saddles and their ends with a learned potential, and not DFT (157 atoms): 24 s on one shared H100.", "rev-vdW-DF2 force constants of an adsorbate by finite differences in our DFT code, 7 runs (157 atoms): 779 to 3,060 s each on 16 vCPUs (AMD EPYC, Intel Xeon)."]}